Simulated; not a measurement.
{"formula": "NdAsO4", "space_group": "I4_1/a", "property": "band gap", "method": {"name": "HSE06, without phonons or spin–orbit coupling", "program": "our DFT code"}, "notes": ["Real 4f levels can lie within the gap, and absorb light below it.", "The remaining notes are on the crystal's structure and ground state.", "Nd is calculated as trivalent, with its 4f electrons held in the core, so their moment and levels are left out. Its PAW file is pslibrary's, regenerated with an added f projector that was set by agreement with VASP."], "values": {"band_gap_eV": 6.21, "gap_type": "direct", "valence_top_at": "Γ", "conduction_bottom_at": "Γ", "least_direct_gap_eV": 6.21}, "structure": {"origin_choice": 2, "cell": {"a": 5.121, "c": 11.634}, "sites": [["Nd", "4a", 0, 0.25, 0.125], ["As", "4b", 0, 0.25, 0.625], ["O", "16f", 0.1351, 0.004, 0.7024]], "relaxed_in": "r²SCAN", "starting_structure": "a calculated one from the Materials Project"}, "ground_state": {"method": "r²SCAN", "program": "our DFT code", "energy_above_hull_meV_per_atom": 0, "band_gap_eV": 5.01, "magnetic_order_without_4f_moments": "none"}, "notes_on_the_results": {"on_the_method": {"known_error": "In our tests on 19 crystals other than halides to which it gave over 6 eV, HSE06 missed the measured gap, mostly an edge of absorption, by 0.65 eV on average, and was usually too narrow."}}, "run_times": {"this_property": ["Our DFT code, HSE06 single point with band energies (12 atoms, 32 k-points, bands at 4 k-points): 35 s on 16 vCPUs (AMD EPYC)."]}}